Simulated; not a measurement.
{"title": "A matched pair for the selective deposition of Ru: Ru(EtCp)(dmpd), with no inhibitor, on Ru(0001) and on AlN", "precursor": "Ru(EtCp)(dmpd) [(2,4-dimethylpentadienyl)(ethylcyclopentadienyl)ruthenium]", "co-reactant": "H₂ [hydrogen]", "series": ["Selective deposition: each precursor, with no inhibitor, on two surfaces. The first is bare Ru(0001), and the second is AlN(0001), with NH₂ on three in four of the top Al atoms and NH₃ on the rest", "Selective deposition: Ru(EtCp)(dmpd) [(2,4-dimethylpentadienyl)(ethylcyclopentadienyl)ruthenium], with no inhibitor, on two surfaces. The first is bare Ru(0001), and the second is each member in turn"], "method": "Plane-wave PAW DFT, on periodic slabs. Learned potentials quenched any glass and proposed the poses and paths, and r²SCAN+rVV10 refined the lowest, so it gives the structures, bond lengths and charges. The other functionals' energies are single points on those structures, with hybrids only where the slab has a gap. A lower pose or path may exist, and only a few sorts of first reaction were searched.", "known_errors": "Such calculations failed our test of whether they predict a measured selectivity. A kinetic rule, which we fixed beforehand, turned their energies into a call of growth on one surface, on the other, or with no selectivity. It was right for 22 of 50 published cases (44%), where always saying “no selectivity” is right for 25. Of the 25 selective cases it got 6 and had 3 backwards, and it called 9 of the other 25 selective. Where all the functionals agreed it was right for 19 of 38. On 24 further cases it got 11, as does that same guess. This tests the slabs, the energies and that rule together, and says nothing of any one energy's accuracy. The simpler comparisons of rates that are given here weren't tested themselves, and neither they nor the methods' agreement should be read as a forecast of whether or where a film grows. Each surface is one small, ideal patch, which is taken to stay as it is. A rate is that of the most reactive site that was found, however scarce, so a face with few such sites can seem as reactive as one with many. Steps, grain boundaries, dirt, later reactions, the precursor's decomposition in the gas and the growth of nuclei are left out, so a ratio of first steps' rates isn't a film's selectivity. This method's transition states missed our check against measurements: r²SCAN+rVV10 put 18 of 19, mostly of small molecules on silicon and metals, lower against the gas than experiments do, and was off by 0.38 eV on average (76% of their mean size, or 3.7 decades in a rate at 250 °C), and rev-vdW-DF2 by 0.30 eV (59%). A second check judged r²SCAN+rVV10's mean errors by pass marks that we fixed beforehand. Its measurements are mostly of small molecules, and its desorptions mostly of weakly bound ones, near 200 K. The 55 free-energy barriers to desorption from metals were 22% off, mostly too high, which passes, but is no better than guessing one value for all (rev-vdW-DF2 was 30% off, mostly too low, and misses). Without Au and Ag r²SCAN+rVV10's error is 32%, which would miss. The 31 on bare oxides and graphite were 18% off, which passes (rev-vdW-DF2 was 29% off, and misses). The 20 prefactors of desorption were 1.5 decades off, mostly too high, which only just passes, but is no better than guessing one value for all. The 16 free-energy barriers to a first reaction on metals were 26% off, mostly too low, which misses (rev-vdW-DF2 was 26% off, mostly too low, and misses). The 14 free-energy barriers to a layer's decomposition on metals were 51% off, mostly too high, which misses, and is no better than guessing one value for all (rev-vdW-DF2 was 50% off, and misses). The worst was four times too high, in a perfect layer that left its fragments no free site, and 3 more layers gave no value. The 10 chances that a precursor reacts at a collision were 4.2 decades off, too high in 8, which misses, and is no better than guessing one value for all (rev-vdW-DF2 was 4.0 decades off, too high in 8, and misses). About half of those references are our estimates from the dose that saturates a face, whereas the calculation is for its best site. The 12 chances that H₂ or CH₄ reacts at a collision with a metal were 1.6 decades off, too high in 12, which passes (rev-vdW-DF2 was 1.0 decades off, too high in 10, and passes). The 43 full layers' densities were 27% off, which misses. On metals the outcome was right for 42 of 43 molecules that react on heating, and 18 of 27 that leave whole, which misses. Another 5 of its slowest cases hadn't ended. No rate was checked for a precursor of Mo, Ru or Hf, on a native oxide, or for any precursor on a layer.", "definitions": "Energies are electronic ones, in eV, with no zero-point term. A binding energy, a top and a reaction energy count from the surface and the molecule apart, and are negative where they lie lower. A reaction's top is its highest saddle, or what stands in for one, and its products may lie higher still. Its barrier is that top above the whole molecule's bound state, as it's given. No barrier was searched between that state and the gas or a path's start, so the desorption barrier is taken as the binding's size. A reaction's values are those of the site where its path was followed, and its product may lie lower at another. A table of the fastest reaction's rates takes each method's own fastest at each temperature. A star marks what is bound to the surface, and ·H a molecule or ligand that has taken up a hydrogen.", "rates": {"about": "Rates are by transition-state theory, from each named method's energies on r²SCAN+rVV10's structures, with a value for each temperature. The spread is the range of the methods' logarithms. rev-vdW-DF2 and optB88-vdW are close kin, so their agreement shows little. Gases are ideal, with their translation, rigid rotation, symmetry number and spin. Calculated vibrations are r²SCAN+rVV10's harmonic ones, of the whole molecule and of the surface's light atoms that it engages. A small imaginary one counts as real, and any under 50 cm⁻¹ is raised to that. Estimated vibrations come from a rule of ours, which turns a gas's rigid motions into soft vibrations and is fitted to calculated ones, so their prefactors are only typical ones. On 919 calculated states, most of them outside that fit, it misses the free energy's thermal part by 12% on average (about 13-fold in a rate at 280 °C), and by far more with bulky ligands, so it's shifted to match a like calculated state where there is one. Every site is taken to cover 0.2 nm², to match the calculated one, to ignore its neighbours and to trap each molecule that strikes it while it's empty. Desorption follows from that by detailed balance. “At once” marks a constant over kT/h, about 10¹³ s⁻¹, where this theory fails and no spread is given. A reaction's rate is how fast an unreacted site is converted for good, if that were its only reaction. A product can fall back until its by-product leaves, or until a further step uses it up, which is assumed to take a second. Only the time that a site spends unreacted is counted, so a rate can exceed that step's. An H atom that splits off an arriving molecule on a metal is assumed not to return. The rate includes the wait for a molecule, so it can't exceed the collisions, and methods that all reach that limit may still differ on the barrier. Tunnelling, other conformers and a weakly bound molecule's free gliding are left out, so the spread isn't the whole error. These are single steps on an ideal face, and not rates of growth.", "celsius": [150, 250, 350], "pressures_Pa": {"precursor": 10, "co-reactant": 100}}, "surfaces": {"Ru(0001)": {"is": "bare Ru(0001)", "work_function_eV": {"r²SCAN+rVV10": 5.15}}, "AlN": {"is": "AlN(0001), with NH₂ on three in four of the top Al atoms and NH₃ on the rest", "note": "The slab is undoped, so the field of the crystal's spontaneous polarisation isn't screened by carriers. Its lowest empty level lies at its back, which narrows its gap and can take an adsorbate's electron.", "slab's_band_edges_from_the_vacuum_eV": {"r²SCAN+rVV10": {"highest_filled": -5.23, "lowest_empty": -2.35}, "HSE06-D3(BJ)": {"highest_filled": -5.87, "lowest_empty": -2.41}}}}, "precursor_on_the_clean_surfaces": {"Ru(0001)": {"cell": "1.01 nm², 64 atoms before the gas, 3×3 k-points and 510 eV", "doubts": ["Some of these results are doubtful; see the notes after them."], "whole_molecule": {"held_by": "3 bonds between its Ru and the face's Ru and 7 bonds between its C and the face's Ru", "shortest_distances_Å": {"its Ru to the face's Ru": 2.6, "its C to the face's Ru": 2.1}, "its_most_stretched_bond": "Ru–C, by 100%", "bader_charge_of_the_bound_molecule_e": -0.73, "binding_energy_eV": {"r²SCAN+rVV10": -3.23, "rev-vdW-DF2": -2.71, "optB88-vdW": -2.52, "spread": "0.71 eV (22%)"}, "vibrations": "calculated", "desorption": {"log10_prefactor_per_second_at_250_C": 19.5, "log10_rate_constant_per_second": {"r²SCAN+rVV10": [-21.1, -13.4, -8.1], "rev-vdW-DF2": [-14.9, -8.3, -3.9], "optB88-vdW": [-12.7, -6.5, -2.3], "spread": [8.4, 6.9, 5.8]}}}, "fastest_reaction_by_r²SCAN+rVV10_at_250_C": {"equation": "Ru(EtCp)(dmpd) → C₁₄H₁₉Ru* + H*, by C–H scission", "doubts": ["Its top is the highest structure on the lowest way through all that DFT's search calculated, and may be no true saddle.", "Some of these results are doubtful; see the notes after them."], "sort": "scission of one of its C–H bonds", "lengths_at_its_top_Å": {"C–H, parting": 1.54}, "bader_charge_of_the_gas's_atoms_at_its_end_e": -1.09, "barrier_eV": {"r²SCAN+rVV10": 0.22, "rev-vdW-DF2": 0.22, "optB88-vdW": 0.28, "spread": "0.06 eV (27%)"}, "top_eV": {"r²SCAN+rVV10": -3.01, "rev-vdW-DF2": -2.49, "optB88-vdW": -2.24, "spread": "0.77 eV (26%)"}, "reaction_energy_eV": {"r²SCAN+rVV10": -3.53, "rev-vdW-DF2": -2.98, "optB88-vdW": -2.74, "spread": "0.79 eV (22%)"}, "vibrations": "calculated", "log10_prefactor_per_second_at_250_C": 13.0, "notes_on_the_results": {"doubts": ["An approximate top stands in for its transition state, so its rate is rough."]}}, "log10_rate_of_the_fastest_reaction_per_site_per_second": {"r²SCAN+rVV10": [4.2, 4.1, 4.1], "rev-vdW-DF2": [4.2, 4.1, 4.1], "optB88-vdW": [4.2, 4.1, 4.1], "spread": [0.0, 0.0, 0.0]}, "notes_on_the_results": {"doubts": ["The bound molecule comes within 2.5 Å of its periodic image, so its energy includes that contact.", "The bound molecule has a bond far longer than in the gas (Ru–C, by 100%), so it's only loosely called whole. Its binding, and the barriers that count from it, are those of a molecule that has already opened or partly come apart."]}}, "AlN": {"cell": "1.00 nm², 144 atoms before the gas, 1×1 k-points and 510 eV", "doubts": ["Some of these results are doubtful; see the notes after them."], "whole_molecule": {"held_by": "no bond or hydrogen bond, going by distances", "shortest_distances_Å": {"its H to the face's N": 2.44}, "bader_charge_of_the_bound_molecule_e": -0.01, "binding_energy_eV": {"r²SCAN+rVV10": -0.8, "rev-vdW-DF2": -0.69, "optB88-vdW": -0.98, "HSE06-D3(BJ)": -0.83, "ωB97M-V": -0.92, "spread": "0.29 eV (36%)"}, "vibrations": "calculated", "desorption": {"log10_prefactor_per_second_at_250_C": 17.7, "log10_rate_constant_per_second": {"r²SCAN+rVV10": [9.5, 11.1, 12.1], "rev-vdW-DF2": [10.8, 12.1, 13.0], "optB88-vdW": [7.3, 9.3, 10.7], "HSE06-D3(BJ)": [9.1, 10.8, 11.9], "ωB97M-V": [8.0, 9.9, 11.1], "spread": [3.5, 2.8, 2.3]}}}, "fastest_reaction_by_r²SCAN+rVV10_at_250_C": {"equation": "N–H* + Ru(EtCp)(dmpd) → N–Ru(EtCp)* + Hdmpd", "doubts": ["Some of these results are doubtful; see the notes after them."], "sort": "exchange of its dmpd with the face's N–H", "lengths_at_its_top_Å": {"N–H, parting": 3.13, "H–C, forming": 1.09, "Ru–N, forming": 2.37}, "barrier_eV": {"r²SCAN+rVV10": 2.74, "rev-vdW-DF2": 2.64, "optB88-vdW": 2.55, "HSE06-D3(BJ)": 2.97, "spread": "0.42 eV (15%)"}, "top_eV": {"r²SCAN+rVV10": 1.94, "rev-vdW-DF2": 1.95, "optB88-vdW": 1.57, "HSE06-D3(BJ)": 2.14, "spread": "0.57 eV (29%)"}, "desorption_barrier_of_the_by_product_eV": "The products lie under 0.1 eV higher apart than where the path ended, which may be a strained state.", "vibrations": "calculated", "log10_prefactor_per_second_at_250_C": 12.7, "notes_on_the_results": {"doubts": ["A stretch of its way has no located saddle, and a higher one may lie there.", "On its path the molecule comes near its periodic image, so the values include that contact."]}}, "log10_rate_of_the_fastest_reaction_per_site_per_second": {"r²SCAN+rVV10": [-25.2, -20.6, -17.5], "rev-vdW-DF2": [-25.4, -20.7, -17.6], "optB88-vdW": [-20.9, -17.1, -14.5], "HSE06-D3(BJ)": [-27.6, -22.5]}, "other_reactions": [{"equation": "N–H* + Ru(EtCp)(dmpd) → N–Ru(dmpd)* + EtCpH", "doubts": ["Its rate, and any one energy for its whole equation, let the by-product leave as the product takes its settled form, which has more bonds to the face. No barrier to that was searched for, so the rate is an upper limit.", "Some of these results are doubtful; see the notes after them."], "r²SCAN+rVV10": {"top_eV": 2.57}, "notes_on_the_results": {"doubts": ["On its path the molecule comes near its periodic image, so the values include that contact."]}}], "notes_on_the_results": {"doubts": ["The bound molecule comes within 2.6 Å of its periodic image, so its energy includes that contact."]}}}, "co_reactant_on_the_clean_surface": {"Ru(0001)": {"cell": "1.01 nm², 64 atoms before the gas, 3×3 k-points and 510 eV", "doubts": ["Some of these results are doubtful; see the notes after them."], "whole_molecule": {"held_by": "2 bonds between its H and the face's Ru", "shortest_distances_Å": {"its H to the face's Ru": 1.7}, "its_most_stretched_bond": "H–H, by 28%", "bader_charge_of_the_bound_molecule_e": -0.07, "binding_energy_eV": {"r²SCAN+rVV10": -0.68, "rev-vdW-DF2": -0.51, "optB88-vdW": -0.43, "spread": "0.25 eV (37%)"}, "vibrations": "calculated", "desorption": {"log10_prefactor_per_second_at_250_C": 14.7, "log10_rate_constant_per_second": {"r²SCAN+rVV10": [7.1, 8.5, 9.5], "rev-vdW-DF2": [9.1, 10.2, 10.9], "optB88-vdW": [10.1, 11.0, 11.6], "spread": [3.0, 2.5, 2.1]}}}, "fastest_reaction_by_r²SCAN+rVV10_at_250_C": {"equation": "H₂ → H* + H*", "doubts": ["Some of these results are doubtful; see the notes after them."], "sort": "scission of its H–H bond", "lengths_at_its_top_Å": {"H–H, parting": 1.17}, "bader_charge_of_the_gas's_atoms_at_its_end_e": -0.56, "barrier_eV": {"r²SCAN+rVV10": 0.02, "rev-vdW-DF2": 0.03, "optB88-vdW": 0.04, "spread": "0.02 eV"}, "top_eV": {"r²SCAN+rVV10": -0.66, "rev-vdW-DF2": -0.48, "optB88-vdW": -0.38, "spread": "0.28 eV (42%)"}, "reaction_energy_eV": {"r²SCAN+rVV10": -1.38, "rev-vdW-DF2": -1.17, "optB88-vdW": -1.04, "spread": "0.34 eV (25%)"}, "vibrations": "calculated", "notes_on_the_results": {"doubts": ["By r²SCAN+rVV10 at 250 °C its H could return within a second, so its rate holds only if that H is carried off."]}}, "log10_rate_of_the_fastest_reaction_per_site_per_second": {"r²SCAN+rVV10": [6.3, 6.2, 6.2], "rev-vdW-DF2": [6.3, 6.2, 6.2], "optB88-vdW": [6.3, 6.2, 6.2], "spread": [0.0, 0.0, 0.0]}, "notes_on_the_results": {"doubts": ["The bound molecule has a bond far longer than in the gas (H–H, by 28%), so it's only loosely called whole."]}}}, "co_reactant_on_what_the_precursor_leaves_at_250_C": {"AlN": {"the_fragment": "It's the product of N–H* + Ru(EtCp)(dmpd) → N–Ru(EtCp)* + Hdmpd. The fragment is taken as given. By r²SCAN+rVV10 at 250 °C and 10 Pa it forms at 10^-20.6 s⁻¹ for each site. That first reaction has doubts of its own. An atom that is called the face's may be the fragment's.", "cell": "1.00 nm², 160 atoms before the gas, 1×1 k-points and 510 eV", "doubts": ["Some of these results are doubtful; see the notes after them."], "whole_molecule": {"held_by": "no bond or hydrogen bond, going by distances", "shortest_distances_Å": {"its H to the face's H": 2.58}, "bader_charge_of_the_bound_molecule_e": 0.0, "binding_energy_eV": {"r²SCAN+rVV10": -0.13, "rev-vdW-DF2": -0.13, "optB88-vdW": -0.17, "HSE06-D3(BJ)": -0.14, "spread": "0.04 eV (31%)"}, "vibrations": "calculated", "desorption": {"log10_prefactor_per_second_at_250_C": 12.0, "log10_rate_constant_per_second": {"r²SCAN+rVV10": [11.5, 11.6, 11.7], "rev-vdW-DF2": [11.5, 11.6, 11.6], "optB88-vdW": [11.0, 11.2, 11.3], "HSE06-D3(BJ)": [11.4, 11.5, 11.6], "spread": [0.5, 0.4, 0.4]}}}, "fastest_reaction_by_r²SCAN+rVV10_at_250_C": {"equation": "Ru(EtCp)* + H₂ → RuH* + EtCpH", "doubts": ["Its top is the highest structure on the lowest way through all that DFT's search calculated, and may be no true saddle.", "Some of these results are doubtful; see the notes after them."], "sort": "transfer of its hydrogen to the fragment's EtCp", "lengths_at_its_top_Å": {"H–H, parting": 2.07, "H–C, forming": 1.75, "Ru–H, forming": 1.58}, "barrier_eV": {"r²SCAN+rVV10": 1.27, "rev-vdW-DF2": 1.29, "optB88-vdW": 1.31, "HSE06-D3(BJ)": 1.44, "spread": "0.17 eV (13%)"}, "top_eV": {"r²SCAN+rVV10": 1.14, "rev-vdW-DF2": 1.16, "optB88-vdW": 1.13, "HSE06-D3(BJ)": 1.31, "spread": "0.18 eV (16%)"}, "reaction_energy_with_the_by_product_in_the_gas_eV": {"r²SCAN+rVV10": 3.13, "rev-vdW-DF2": 3.14, "optB88-vdW": 3.14, "HSE06-D3(BJ)": 2.81, "spread": "0.33 eV (11%)"}, "vibrations": "calculated", "log10_prefactor_per_second_at_250_C": 9.3, "notes_on_the_results": {"doubts": ["An approximate top stands in for its transition state, so its rate is rough. By r²SCAN+rVV10 at 250 °C its product mostly falls back, so its rate rests on the assumed further step, and would be higher if that is quicker."]}}, "notes_on_the_results": {"doubts": ["D3's coefficients for Ru switch near these structures, by a step of about 0.13 eV for each such atom, so HSE06-D3(BJ)'s values are less sure."]}}}, "comparison": {"about": "These are calculated steps on ideal slabs, and no forecast of whether or where a film grows, even where the methods agree. A rule that we built on such steps called 22 of 50 published cases of selective deposition rightly (44%), where always saying “no selectivity” gets 25. What follows comes from the same states as the rates above. The precursor's uptake is how often an empty site gains it for at least a second. Where the bound molecule stays that long, every collision is assumed to count, less any that a calculated saddle before that state turns back. Otherwise it's the collisions times the chance of its likeliest reaction that leaves its central atom there. It has a range where a product can fall back or carry that atom off, or where the whole molecule, if it ignored its neighbours, would fill most sites but leaves within a second, as the further step that uses that state up takes a second or no time. Where r²SCAN+rVV10 has a by-product leave within that second, its calculated exit is the further step, and gives no range.", "log10_of_the_precursor's_uptake_on_Ru(0001)_over_that_on_AlN": {"r²SCAN+rVV10": [29.4, 24.7, 21.6], "rev-vdW-DF2": [29.5, 24.9, 21.7], "optB88-vdW": [25.0, 21.2, 18.6], "spread": [4.5, 3.7, 3.1]}, "at_250_C": "By r²SCAN+rVV10, on Ru(0001) the precursor binds by 3.2 eV and stays, and is assumed to be taken up at every collision, which is an upper limit, as any barrier on its way in is left out. On Ru(0001) its bound state already has a bond far longer than in the gas, and so is partly reacted. On AlN the precursor is taken up by reacting (N–H* + Ru(EtCp)(dmpd) → N–Ru(EtCp)* + Hdmpd), at under 10^-10 s⁻¹. On AlN part of that reaction's way has no calculated top, so the rate may be too high. Its calculated uptake is at least tenfold faster on Ru(0001) by all 3 methods."}}